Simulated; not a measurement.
{"formula": "Ca3Cu3Ge", "space_group": "C2/m", "property": "relaxed structure and formation energy", "method": {"name": "r²SCAN", "program": "dft", "known_error": "On alloys and other crystals with few anions or none in our tests, it missed measured formation enthalpies by 0.05 eV per atom and volumes by 1.5% on average. Its competing phases and elements may have used any of our builds. Put on one zero, their energies agreed within 0.13 meV per atom in nine of ten, but about one magnetic run in fifty ended in another state."}, "notes": ["A learned potential took the relaxation's first steps, and DFT finished it. No distortion of lower symmetry was looked for, except any that an order of spins or orbitals brings, so the crystal may be unstable against one.", "The hull is built from a list of measured and predicted phases of these elements, in the same method. Most of those were relaxed by a learned potential and then loosely by DFT, which in a few left the potential's cell as it was.", "In our tests the cohesive energies of 22 transition metals missed by 0.4 eV per atom on average, and a compound carries its elements' errors in proportion.", "The states at the Fermi level are averaged over about 0.1 eV.", "A label such as Ca1 counts that element's sites, in the structure's order.", "The formation energy is relative to fcc Ca, fcc Cu and diamond Ge.", "Our list of phases has no other structure of this formula, so none was compared."], "structure": {"cell": {"a": 10.49, "b": 4.28, "c": 14.493, "beta": 110.24}, "sites": [["Ca", "4i", 0.0408, 0, 0.3905], ["Ca", "4i", 0.106, 0, 0.9222], ["Ca", "4i", 0.2574, 0, 0.2339], ["Cu", "4i", 0.3578, 0, 0.46], ["Cu", "4i", 0.4074, 0, 0.9219], ["Cu", "4i", 0.4414, 0, 0.7657], ["Ge", "4i", 0.2496, 0, 0.6082]], "relaxed_in": "r²SCAN", "before_relaxation": {"source": "a calculated one from the Alexandria database", "space_group": "C2/m", "cell": {"a": 10.612, "b": 4.307, "c": 14.518, "beta": 110.44}, "sites": [["Ca", "4i", 0.0398, 0, 0.3892], ["Ca", "4i", 0.1056, 0, 0.9224], ["Ca", "4i", 0.256, 0, 0.2324], ["Cu", "4i", 0.3598, 0, 0.4593], ["Cu", "4i", 0.4028, 0, 0.9224], ["Cu", "4i", 0.446, 0, 0.7664], ["Ge", "4i", 0.2497, 0, 0.6085]]}}, "values": {"formation_energy_eV_per_atom": -0.254, "energy_above_hull_meV_per_atom": 121, "cohesive_energy_eV_per_atom": 3.37, "band_gap_eV": 0.0, "states_at_fermi_level_per_eV_per_atom": 0.45, "unenhanced_sommerfeld_coefficient_mJ_per_K2_per_mol_of_atoms": 1.07, "density_g_per_cm3": 4.17, "volume_Å3_per_atom": 21.8, "magnetic_order": "none", "dimensions_of_bonding": 3, "is_polar": false, "nearest_neighbours_Å": {"Cu–Cu": 2.41, "Cu–Ge": 2.46, "Ca–Cu": 2.97}, "neighbours": {"Ca1": "7 Cu at 2.97 to 3.26 Å, 4 Ge (1 at 3.05, 2 at 3.06 and 1 at 3.16 Å) and 4 Ca (1 at 3.56 and 3 at 3.73 Å)", "Ca2": "7 Cu (2 at 2.99, 2 at 3.15 and 3 at 3.16 Å) and 6 Ca at 3.68 to 3.75 Å", "Ca3": "6 Cu (2 at 2.99, 1 at 3.08 and 3 at 3.16 Å), 2 Ge at 3.15 Å and 6 Ca (1 at 3.70, 3 at 3.73 and 2 at 3.74 Å)", "Cu1": "3 Ge (2 at 2.46 and 1 at 2.75 Å), 1 Cu at 2.80 Å and 6 Ca at 2.97 to 3.26 Å", "Cu2": "2 Cu at 2.41 and 2.42 Å (123° apart) and 7 Ca (2 at 2.99, 2 at 3.15 and 3 at 3.16 Å)", "Cu3": "1 Cu at 2.41 Å, 1 Ge at 2.47 Å (Cu–Cu–Ge 122°) and 7 Ca (2 at 2.99, 3 at 3.16 and 2 at 3.17 Å)", "Ge": "4 Cu (2 at 2.46, 1 at 2.47 and 1 at 2.75 Å) and 6 Ca at 3.05 to 3.16 Å"}, "shortest_distances_of_other_pairs_Å": {"Ge–Ge": 3.8}, "lowest_mixture_of_other_formulas": [{"formula": "CaCu5", "space_group": "P6/mmm", "share_of_atoms": 0.429, "formation_energy_eV_per_atom": -0.115, "structure_is_from": "the Materials Project"}, {"formula": "Ca2Ge", "space_group": "Pnma", "share_of_atoms": 0.429, "formation_energy_eV_per_atom": -0.723, "structure_is_from": "the Materials Project"}, {"formula": "CaCu", "space_group": "P2_1/m", "share_of_atoms": 0.143, "formation_energy_eV_per_atom": -0.108, "structure_is_from": "the Materials Project"}], "energy_above_that_mixture_meV_per_atom": 121}, "notes_on_the_results": {"notes": ["No lower state came from starting with parallel spins."]}, "run_times": {"relaxation_and_ground_state": ["The learned potential PET-MAD, first guess at the structure, which DFT may not use (14 atoms): 10 s on 4 vCPUs (AMD EPYC).", "r²SCAN single point, 2 runs (14 atoms): 23 s (120 k-points, light settings) and 36 s (36 k-points, spin-polarised) on 4 vCPUs (Intel Xeon).", "r²SCAN single point, 3 runs (14 atoms): from 15 s (120 k-points, spin-polarised, light settings) to 17 s (288 k-points) on 16 vCPUs (Intel Xeon), summing to 47 s.", "r²SCAN relaxation (14 atoms, 144 k-points, 5 steps): 17 s on 16 vCPUs (Intel Xeon).", "r²SCAN single point with band energies (14 atoms, 144 k-points, bands at 236 k-points): 47 s on 16 vCPUs (Intel Xeon).", "Together these used 34 vCPU-minutes."]}}